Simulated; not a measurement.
{"formula": "Y5Hf3N8", "space_group": "R-3m", "property": "surface energy and work function", "of": {"face": "(1 0 -1 1)", "terminations": ["half a plane of Y2Hf2, with 4 N at 1.33 Å beneath it as cut", "half a plane of Y2Hf2, with 4 N at 1.33 Å beneath it as cut"]}, "method": {"name": "r²SCAN on a slab", "program": "dft", "known_error": "In our r²SCAN tests, work functions were 0.2 eV too low on average and up to 0.7 (37 faces of 16 crystals), and five elements' mean surface energies within 21% of measurement; compounds' are untested."}, "notes": ["The surface stress is rough: in our test on one face of a metal, it went from 0.8 to 1.9 N/m with the mesh and the thickness.", "The cut leaves half of one plane on each side, and a face that ends in a whole plane can have very different values.", "The slab's two sides end in the same planes, but their atoms may lie differently, so its energy and stress are their means, and any pair of numbers has one for each.", "The slab is bare and stoichiometric. A learned potential (PET-OMat) chose its cut and starting positions, from which r²SCAN relaxed it, with its middle held. A reconstruction may have been missed, and no other thickness was tried.", "The values leave out spin–orbit coupling."], "structure": {"cell": {"a": 6.677, "c": 16.497}, "sites": [["Y", "3a", 0, 0, 0], ["Y", "3b", 0, 0, 0.5], ["Y", "9d", 0.5, 0, 0.5], ["Hf", "9e", 0.5, 0, 0], ["N", "6c", 0, 0, 0.2578], ["N", "18h", 0.1606, 0.8394, 0.5895]], "relaxed_in": "r²SCAN", "starting_structure": "a calculated one from the Alexandria database", "slab": {"atoms": 32, "thickness_A": 10.9, "surface_cell": {"a": 6.68, "b": 6.72, "gamma": 119.8}}}, "values": {"mean_surface_energy_J_per_m2": 2.7, "work_function_eV": [3.72, 3.66], "mean_tensile_surface_stress_averaged_over_directions_N_per_m": -0.7, "outer_atoms_move_out_from_slab_middle_A": [{"Hf": -0.33, "Y": -0.05}, {"Hf": -0.31, "Y": -0.05}]}, "ground_state": {"method": "r²SCAN", "program": "dft", "energy_above_hull_meV_per_atom": 7, "magnetic_order": "none"}, "notes_on_the_results": {"notes": ["The cut breaks 23.1 Y–Hf (3.34 to 3.36 Å), 18.0 Y–Y (3.34 to 3.36 Å), 15.4 Hf–N (2.28 to 2.29 Å), 15.4 Y–N (2.37 to 2.46 Å) and 10.3 Hf–Hf (3.34 Å) bonds per nm², for the two new faces together."]}, "run_times": {"this_property": ["The learned potential PET-OMat, first guess at the structure, which DFT may not use (16 atoms): 8 s on 4 vCPUs (Intel Xeon).", "The learned potential PET-OMat, screening and relaxations of candidate slabs, 3 runs (at most 112 atoms): from 22 s (1 face) to 2.8 min (13 faces) on 16 vCPUs (AMD EPYC), summing to 3.5 min.", "r²SCAN relaxation in a fixed cell (48 atoms, 36 k-points, cell with vacuum, 6 steps): 7 s on one H100 GPU.", "r²SCAN single point, 2 runs: 98 s (16 atoms, 1,134 k-points) and 7.9 min (48 atoms, 81 k-points, cell with vacuum) on 4 vCPUs.", "r²SCAN relaxation in a fixed cell, 2 runs (32 atoms, 36 k-points, cell with vacuum): 75 s (5 steps) and 3.1 min (7 steps) on 16 vCPUs (Intel Xeon).", "r²SCAN single point, 4 runs: from 50 s (16 atoms, 972 k-points) to 2.8 min (32 atoms, 81 k-points, cell with vacuum) on 16 vCPUs (Intel Xeon), summing to 6.6 min.", "Together these used 4.5 vCPU-hours and 7 s of an H100.", "These runs were for 3 cuts of its faces together."]}}